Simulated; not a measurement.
{"formula": "CaY2Mg5", "space_group": "I4/mmm", "property": "magnetic ordering temperature, exchange couplings and magnons", "method": {"name": "r²SCAN linear response, with a classical Monte Carlo", "program": "The DFT code and UppASD 6.0.2"}, "notes": ["The spins are turned slightly, with all the electrons free to relax, and the energy is mapped on E = −Σ J e·e over pairs of unit vectors, so a positive J favours parallel spins.", "The Curie–Weiss temperature is much rougher than an ordering temperature, and can have the wrong sign where couplings compete.", "A coupling's neighbours are the number of such pairs that an atom of its first site has, on average."], "caution": "Some of these results are doubtful; see the notes after them.", "values": {"neel_temperature_K": 75, "mean_field_temperature_K": 104, "curie_weiss_temperature_K": 101, "model_keeps_the_order": true, "magnon_bandwidth_meV": 225, "mean_spins_with_what_they_induce_μB": {"Y": 0.43}, "chief_couplings": [{"pair": "Y–Y", "distance_Å": 3.76, "neighbours": 4, "spins": "parallel", "J_meV": 4.81}, {"pair": "Y–Y", "distance_Å": 5.3, "neighbours": 4, "spins": "parallel", "J_meV": 0.32}, {"pair": "Y–Y", "distance_Å": 7.93, "neighbours": 1, "spins": "opposed", "J_meV": 0.4}, {"pair": "Y–Y", "distance_Å": 8.39, "neighbours": 8, "spins": "parallel", "J_meV": 0.39}, {"pair": "Y–Y", "distance_Å": 8.56, "neighbours": 8, "spins": "opposed", "J_meV": -0.27}, {"pair": "Y–Y", "distance_Å": 9.15, "neighbours": 4, "spins": "opposed", "J_meV": 0.25}]}, "structure": {"cell": {"a": 5.303, "c": 15.384}, "sites": [["Ca", "2a", 0, 0, 0], ["Y", "4e", 0, 0, 0.2578], ["Mg", "2b", 0, 0, 0.5], ["Mg", "8g", 0, 0.5, 0.1214]], "relaxed_in": "r²SCAN", "starting_structure": "a calculated one from the Alexandria database"}, "ground_state": {"method": "r²SCAN", "program": "dft", "energy_above_hull_meV_per_atom": 51, "magnetic_order": "antiferromagnetic", "kind_of_order_is_decided_in_this_method": false}, "notes_on_the_results": {"notes": ["No d or f shell in it has a moment of over 0.25 μB, so the model takes the atoms with the largest moments for its spins. Such moments needn't act as rigid spins, so its temperatures may be far off.", "In this calculation it is a metal.", "All of one atom's couplings add up to: Y +26.8 meV. In such a sum each counts as positive where it favours this order. The model fades them out between 12 and 24 Å, and each sum is of the faded ones, though the chief couplings are given whole. In the model, parallel spins lie 0.37 meV per spin above this order, with the structure held.", "In the model this order is stable against every small turn, so no spiral, canting or other order lies lower. But the DFT code, with all the couplings that its k-mesh gives and none faded out, warned that the order is unstable. So it is doubtful that the order holds, though the model keeps it.", "Moments this small change their size as they turn, which the model leaves out, so the temperatures may be wrong by a factor of two or more.", "The magnons are from linear spin-wave theory without anisotropy, and a softer mode lies below the long waves, so no speed is given for them. The higher magnons would be broadened by the electrons' spin flips. The model holds these small moments at a fixed size, so its magnons may be far off.", "The response is on a k-mesh of 200 points, with a smearing of 0.1 eV.", "A metal's distant couplings converge slowly. In our test on 142 metals of up to 16 atoms, by the force theorem, a k-mesh 1.5 times as fine, with the couplings faded out by 36 Å, changed the mean-field temperature by a median 1%. It changed those stiffnesses and magnon speeds that we would give as values by a median 3%, and one in ten by over 14%, and it reversed the order's stability against small turns in 9 of the metals.", "The remaining notes are on the crystal's structure and ground state.", "The magnetic order is undecided, since the lowest states are too close to rank with confidence. DFT often gives a metal weak moments that the real one lacks, so this one's may not be real."]}, "run_times": {"this_property": ["r²SCAN single point (16 atoms, 32 k-points, spin-polarised, light settings): 14 s on 4 vCPUs (AMD EPYC).", "r²SCAN single point with exchange couplings (16 atoms, 200 k-points, spin-polarised): 6.8 min on 16 vCPUs (Intel Xeon).", "UppASD, classical Heisenberg Monte Carlo temperature scan with the model's ground state and spin waves (4 spins and 1,020 couplings per cell, supercells of some thousands of spins): 7.0 min on 2 vCPUs (AMD EPYC).", "Together these used 2.0 vCPU-hours."]}}